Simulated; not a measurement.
{"formula": "Sc2WSi2", "space_group": "P4/mbm", "property": "orbital make-up of the electronic states", "method": {"name": "r²SCAN, with Löwdin's projections of the states", "program": "our DFT code", "known_error": "In our tests on 61 crystals, our DFT code and VASP agreed within 0.05 eV on a centre and 1 point on a share nine times in ten, but another choice of orbitals often changes a share by 10 to 60% of itself, and typically moves a centre by 0.1 eV, or by 0.3 for an early metal's d and 0.7 for a metal's p."}, "notes": ["Our DFT code projects the states on free atoms' orbitals, made orthogonal by Löwdin's method, and our own script averages over energy, so counts and shares are approximate.", "A shell's centre is the mean energy of the middle 80% of its filled states, over all its element's atoms, and its marks are the means around their 10% and 90% points. Its count includes its share of the bonds, so a formally empty shell has one too.", "Energies are from the Fermi level, and states are counted down to −17 eV. A shell may have gaps between its marks, so its centre is a mean and needn't be a level. Weight in a distant band can pull a mark far out, and the centre too.", "Densities of states are of both spins, and are converged to about 5%, except beside narrow peaks and in dips. Those at the Fermi level are averaged over about 0.1 eV, so beside a steep edge they take in its tail.", "The rest of the states lies in shells that aren't named, such as most elements' outer s, or in no orbital, as between the atoms. Most metals' empty p shells aren't projected on, so their neighbours' counts and shares take in part of that weight.", "The d shell of Sc is wide enough to take in part of the neighbours' states, so its weight in the filled states and at the Fermi level can be too high.", "These states are calculated without spin–orbit coupling, which would split W 5d."], "structure": {"cell": {"a": 6.662, "c": 3.842}, "sites": [["Sc", "4g", 0.1766, 0.6766, 0], ["W", "2b", 0, 0, 0.5], ["Si", "4h", 0.371, 0.871, 0.5]], "relaxed_in": "r²SCAN", "starting_structure": "a calculated one from the Alexandria database"}, "values": {"filled_shells": {"Sc 3d": {"electrons_per_atom": 1.9, "centre_eV": -1.89, "lower_mark_eV": -5.9, "upper_mark_eV": -0.4}, "W 5d": {"electrons_per_atom": 5.2, "centre_eV": -1.54, "lower_mark_eV": -4.2, "upper_mark_eV": -0.4}, "Si 3p": {"electrons_per_atom": 3.1, "centre_eV": -2.91, "lower_mark_eV": -5.8, "upper_mark_eV": -1.0}}, "states_at_the_fermi_level_per_eV_per_atom": 0.49, "mean_states_per_eV_per_atom_in_ranges_from_the_fermi_level": {"−1.5 to 0 eV": 0.85, "−0.3 to 0 eV": 0.52, "0 to 0.3 eV": 0.48, "0 to 1.5 eV": 0.39}, "shares_at_the_fermi_level_percent": {"W 5d": 42, "Sc 3d": 41, "Si 3p": 9, "the rest": 8}, "states_at_the_fermi_level_per_eV_per_atom_of_its_element": {"Sc 3d": 0.51, "W 5d": 1.03, "Si 3p": 0.11}}, "ground_state": {"method": "r²SCAN", "program": "our DFT code", "energy_above_hull_meV_per_atom": 84, "magnetic_order": "none"}, "notes_on_the_results": {"notes": ["Within 1.5 eV of the Fermi level the density of states, per eV and atom and averaged over about 0.1 eV, is highest (1.25) at −1.15 eV. It stays above half of that from −1.33 to −0.33 eV. Within 1.5 eV of the Fermi level it is lowest (0.33) at +0.65 eV."]}, "run_times": {"this_property": ["Our DFT code, r²SCAN single point with density of states (10 atoms, 324 k-points, 1,700-point k-mesh for the density of states): 18 s on 16 vCPUs (AMD EPYC)."]}}